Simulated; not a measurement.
{"formula": "Cs2ZrCl6", "space_group": "Fm-3m", "property": "refractive index and optical absorption", "method": {"name": "r²SCAN+rVV10 by independent particles, moved to HSE06's gap, without excitons, local fields, phonons or spin–orbit coupling", "program": "dft", "known_error": "In our tests on 54 crystals with direct gaps over 1.2 eV, it missed the refractive index measured below the gap by 3% on average, while Abbe numbers were about a quarter too high, and absorption near the edge was often only half the measured."}, "notes": ["The onsets rest on HSE06's gap, which is too narrow in such halides, and leave out excitons, which lower a real edge and so take back part of that error. In our tests on five, that gap lay from 1.5 eV under the measured edge of absorption to 0.3 above it.", "The remaining notes are on the crystal's structure and ground state.", "The gap of a halide in r²SCAN+rVV10 is typically 25 to 35% too narrow, by our tests."], "structure": {"cell": {"a": 10.312}, "sites": [["Cs", "8c", 0.25, 0.25, 0.25], ["Zr", "4a", 0, 0, 0], ["Cl", "24e", 0.24, 0, 0]], "relaxed_in": "r²SCAN+rVV10", "starting_structure": "a measured one from the Crystallography Open Database"}, "values": {"refractive_index_at_long_wavelengths": 1.78, "electronic_permittivity": 3.18, "refractive_index_at_589_nm": 1.82, "abbe_number": 30, "onset_of_direct_absorption_at_1_per_μm_eV": 5.09, "onset_above_band_gap_eV": 0.14, "onset_of_direct_absorption_at_10_per_μm_eV": 5.21, "direct_absorption_at_589_nm_per_μm": 0, "efficiency_of_an_ideal_solar_cell_0.5_μm_thick_by_direct_absorption_percent": 0.0}, "ground_state": {"method": "r²SCAN+rVV10", "program": "dft", "energy_above_hull_meV_per_atom": 0, "magnetic_order": "none"}, "notes_on_the_results": {"notes": ["Every transition is moved up by 0.91 eV, which makes the least direct gap 4.96 eV, as in HSE06. That is also its band gap, to within 0.02 eV.", "The transition across r²SCAN+rVV10's least direct gap, at X, is forbidden or nearly so: its Kane energy 2|p|²/m is under 0.01 eV. The first transition at that point whose mean Kane energy is 1 eV or more lies 0.41 eV higher.", "Up to 12 eV, the mean ε₂, smoothed, has 6 peaks, of which the lowest in energy and the most prominent are 3.9 at 5.4 eV, 4.5 at 5.8 eV, 3.6 at 8.1 eV and 4.7 at 9.6 eV."]}, "run_times": {"this_property": ["HSE06 single point with band energies (9 atoms, 3×3×3 k-mesh, bands at 3 k-points): 8 s on 16 vCPUs (AMD EPYC).", "r²SCAN+rVV10 single point with independent-particle optics, 2 runs (9 atoms, 4×4×4 k-mesh): 12 s (1 k-point for the optics, 29 empty bands) and 72 s (54 empty bands) on 4 vCPUs (AMD EPYC).", "Together these used 7.7 vCPU-minutes."]}}